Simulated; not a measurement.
{"material": "amorphous Ta₀.₇Mg₀.₃O₂.₀₅ on monolayer WSe₂", "family": "amorphous insulators on monolayer channels", "design": {"channel": "WSe2", "host": "Ta", "guest": "Mg", "share": 0.3, "nitrogen": 0}, "what": "one cell of amorphous Ta₀.₇Mg₀.₃O₂.₀₅", "formula": "Mg10Ta24O70", "method": "Quenched from the melt with the learned potential PET-MAD, which also gave the vibrations, and relaxed with its cell in r²SCAN (our DFT code). The gap with vibrations is from one snapshot, so its difference from the gap at rest is noisy. A gap is at Γ. It passes over one filled level for every 20 anions, and up to as many empty ones that are spread over fewer than ten atoms. The optical permittivity is from r²SCAN in VASP.", "check_against_measurements": {"summary": "This method failed its check, against 20 barriers for holes by photoemission on MoS₂ and WS₂ of one or more layers. A change of insulator was 1.31 eV off (root mean square), where 0.5 was allowed and predicting no change gives 1.28. The values were 1.0 eV off, and the worst, one each of TiO₂ and ZnO, 2.5 eV. Three changes of channel on silica were 0.95 eV off, against 0.57. Six conduction edges by internal photoemission were from 0.4 eV too low to 1.4 eV too high. These figures are from before hydrogen was tethered to the anions in the melt. The channel's gap, which the barrier for electrons subtracts, is unchecked, as are the density, the permittivity and the bonds.", "properties": {}}, "caveats": ["By our own rule, a cell is partly crystallised if its cations' strongest Bragg peak is over half a perfect crystal's. Glassy ones have 0.15 to 0.4 of it, and some lie between.", "The hybrid's gaps of these glasses can miss those of real films by about 2 eV either way. Silica's is 9.9 eV against a measured 8.9 (Afanas'ev and Stesmans, 2000)."], "quench_ps": 13.8, "partly_crystallised": false, "density_g_cm3": 6.056, "optical_permittivity_zz": 3.393, "gap_ev": {"r2scan": 4.218, "hse06": 5.311, "dielectric_dependent_pbe0": 6.507, "dielectric_dependent_pbe0_with_vibrations": 6.388}, "cations": {"Mg": {"anions_around": 4.6, "median_bond_angstrom": 2.027}, "Ta": {"anions_around": 5.25, "median_bond_angstrom": 1.938}}, "largest_force_left_ev_angstrom": 0.031, "structure_from_learned_potential": {"lattice_angstrom": [[11.594, 0.0, 0.0], [0.0, 11.594, 0.0], [0.0, 0.0, 11.594]], "sites_fractional": [["Mg", 0.2897, 0.954, 0.9529], ["Mg", 0.5751, 0.0889, 0.3725], ["O", 0.5033, 0.8103, 0.688], ["O", 0.1108, 0.0898, 0.7755], ["O", 0.1254, 0.7022, 0.5555], ["O", 0.9851, 0.6065, 0.6817], ["O", 0.659, 0.7996, 0.8321], ["Ta", 0.5783, 0.5113, 0.4124], ["O", 0.106, 0.8177, 0.775], ["O", 0.2279, 0.5102, 0.6939], ["Mg", 0.4242, 0.3709, 0.0414], ["O", 0.9589, 0.4942, 0.4296], ["O", 0.8229, 0.0367, 0.4311], ["Ta", 0.3549, 0.6833, 0.0707], ["Mg", 0.5119, 0.8196, 0.4916], ["Ta", 0.8848, 0.1521, 0.5294], ["O", 0.9635, 0.2393, 0.659], ["O", 0.846, 0.5107, 0.9868], ["O", 0.0418, 0.4687, 0.1887], ["O", 0.6789, 0.4959, 0.297], ["O", 0.2012, 0.2969, 0.7585], ["Mg", 0.962, 0.6484, 0.5088], ["Ta", 0.3134, 0.447, 0.279], ["O", 0.4544, 0.6715, 0.9453], ["Ta", 0.2844, 0.1473, 0.2069], ["O", 0.6957, 0.2005, 0.321], ["O", 0.1728, 0.3817, 0.3396], ["Ta", 0.5736, 0.1931, 0.6423], ["O", 0.4431, 0.7563, 0.177], ["O", 0.1302, 0.1366, 0.1465], ["O", 0.225, 0.8637, 0.3589], ["O", 0.7257, 0.7864, 0.2591], ["O", 0.669, 0.0982, 0.1129], ["O", 0.0865, 0.6196, 0.8756], ["Ta", 0.3426, 0.392, 0.7428], ["O", 0.5277, 0.1899, 0.495], ["Ta", 0.3395, 0.8688, 0.6595], ["Ta", 0.0494, 0.2607, 0.7915], ["O", 0.9986, 0.4064, 0.8374], ["O", 0.386, 0.5105, 0.1412], ["O", 0.6928, 0.348, 0.0959], ["O", 0.4653, 0.4951, 0.6808], ["Ta", 0.0129, 0.0744, 0.0478], ["Ta", 0.8025, 0.8786, 0.8891], ["O", 0.8478, 0.7753, 0.4843], ["O", 0.0088, 0.7582, 0.0888], ["O", 0.2656, 0.7955, 0.9973], ["Ta", 0.7617, 0.2204, 0.1834], ["O", 0.9841, 0.0276, 0.575], ["O", 0.3244, 0.3039, 0.1768], ["O", 0.892, 0.9398, 0.0244], ["O", 0.5648, 0.0434, 0.6982], ["O", 0.8722, 0.631, 0.1866], ["Ta", 0.0563, 0.9623, 0.7062], ["O", 0.8034, 0.4984, 0.742], ["Ta", 0.0002, 0.3836, 0.332], ["Ta", 0.7705, 0.4918, 0.128], ["O", 0.0686, 0.6809, 0.3387], ["O", 0.6464, 0.5913, 0.1026], ["O", 0.9552, 0.2458, 0.4144], ["Ta", 0.5103, 0.0834, 0.0765], ["O", 0.4634, 0.1049, 0.2371], ["O", 0.4868, 0.2187, 0.0066], ["Ta", 0.9225, 0.5622, 0.837], ["O", 0.3007, 0.7205, 0.7366], ["O", 0.6329, 0.317, 0.7496], ["O", 0.1947, 0.9354, 0.6034], ["O", 0.3705, 0.4191, 0.8927], ["O", 0.8712, 0.7182, 0.8696], ["Mg", 0.4556, 0.6479, 0.7732], ["Ta", 0.6458, 0.4704, 0.7152], ["Ta", 0.7855, 0.8826, 0.3879], ["O", 0.7301, 0.8009, 0.0351], ["O", 0.8981, 0.1365, 0.1572], ["O", 0.7414, 0.1874, 0.5943], ["O", 0.5007, 0.9536, 0.9699], ["O", 0.8598, 0.3669, 0.2313], ["O", 0.66, 0.4855, 0.5474], ["O", 0.1142, 0.9682, 0.9794], ["O", 0.4058, 0.9527, 0.5353], ["O", 0.1987, 0.6268, 0.1237], ["O", 0.4264, 0.2599, 0.6926], ["Ta", 0.8524, 0.8024, 0.144], ["Mg", 0.1011, 0.7914, 0.9491], ["Mg", 0.2616, 0.9954, 0.4559], ["Ta", 0.2252, 0.7232, 0.4246], ["O", 0.697, 0.0025, 0.8685], ["O", 0.9071, 0.9377, 0.7788], ["O", 0.3327, 0.049, 0.0819], ["O", 0.9, 0.9036, 0.2607], ["O", 0.4424, 0.4211, 0.3754], ["O", 0.3697, 0.9533, 0.7968], ["Ta", 0.1465, 0.6474, 0.7223], ["Mg", 0.6294, 0.6776, 0.9566], ["O", 0.5502, 0.6667, 0.4008], ["O", 0.2863, 0.5949, 0.3388], ["Mg", 0.5898, 0.698, 0.2288], ["O", 0.626, 0.9214, 0.4169], ["Ta", 0.0535, 0.6289, 0.1891], ["Ta", 0.5542, 0.9276, 0.8138], ["O", 0.3545, 0.7419, 0.5197], ["O", 0.9944, 0.1855, 0.9354], ["O", 0.6075, 0.5714, 0.8296], ["O", 0.2547, 0.1227, 0.3574]]}, "structure_after_r2scan": {"lattice_angstrom": [[11.614, 0.008, 0.069], [0.008, 11.503, -0.023], [0.069, -0.023, 11.712]], "sites_fractional": [["Mg", 0.2897, 0.954, 0.9536], ["Mg", 0.5723, 0.0904, 0.3711], ["O", 0.5045, 0.8089, 0.6892], ["O", 0.1104, 0.0865, 0.7792], ["O", 0.1246, 0.7024, 0.5551], ["O", 0.9844, 0.6059, 0.6814], ["O", 0.6587, 0.8002, 0.8335], ["Ta", 0.5778, 0.5119, 0.4101], ["O", 0.1073, 0.8165, 0.7752], ["O", 0.226, 0.5063, 0.6907], ["Mg", 0.4154, 0.371, 0.0394], ["O", 0.956, 0.4971, 0.428], ["O", 0.8294, 0.0352, 0.4316], ["Ta", 0.3555, 0.6826, 0.0707], ["Mg", 0.5117, 0.8196, 0.487], ["Ta", 0.8879, 0.1508, 0.5322], ["O", 0.9631, 0.2348, 0.6641], ["O", 0.8476, 0.5137, 0.9879], ["O", 0.0406, 0.4678, 0.1893], ["O", 0.679, 0.4958, 0.2952], ["O", 0.1996, 0.2949, 0.7619], ["Mg", 0.9608, 0.6491, 0.5118], ["Ta", 0.313, 0.4501, 0.2792], ["O", 0.4554, 0.6695, 0.9461], ["Ta", 0.2854, 0.1466, 0.21], ["O", 0.6952, 0.1988, 0.3214], ["O", 0.1721, 0.3874, 0.3416], ["Ta", 0.5738, 0.1925, 0.6401], ["O", 0.4425, 0.7591, 0.1739], ["O", 0.1308, 0.1324, 0.1519], ["O", 0.2283, 0.869, 0.3625], ["O", 0.7236, 0.7908, 0.2555], ["O", 0.6671, 0.0989, 0.1137], ["O", 0.0853, 0.618, 0.8724], ["Ta", 0.3414, 0.3899, 0.7428], ["O", 0.5292, 0.1942, 0.4947], ["Ta", 0.3414, 0.8674, 0.6593], ["Ta", 0.0485, 0.258, 0.7948], ["O", 0.9959, 0.405, 0.8378], ["O", 0.3853, 0.5112, 0.1396], ["O", 0.6979, 0.3466, 0.096], ["O", 0.4633, 0.4934, 0.6816], ["Ta", 0.0159, 0.0731, 0.0517], ["Ta", 0.8013, 0.8805, 0.8902], ["O", 0.8438, 0.7732, 0.4816], ["O", 0.0072, 0.7535, 0.0852], ["O", 0.2658, 0.7932, 0.9957], ["Ta", 0.7624, 0.219, 0.1851], ["O", 0.9869, 0.0244, 0.5757], ["O", 0.3191, 0.3046, 0.1763], ["O", 0.8913, 0.9398, 0.0249], ["O", 0.5651, 0.0414, 0.6952], ["O", 0.8716, 0.6314, 0.1897], ["Ta", 0.0563, 0.9605, 0.7072], ["O", 0.8031, 0.4979, 0.7418], ["Ta", 0.9992, 0.3845, 0.3333], ["Ta", 0.7717, 0.492, 0.1291], ["O", 0.073, 0.6837, 0.337], ["O", 0.6476, 0.5913, 0.1023], ["O", 0.9574, 0.2473, 0.4192], ["Ta", 0.5097, 0.0844, 0.0759], ["O", 0.4619, 0.1054, 0.2367], ["O", 0.4875, 0.2215, 0.0084], ["Ta", 0.9211, 0.5615, 0.837], ["O", 0.3003, 0.7175, 0.7341], ["O", 0.633, 0.3176, 0.7435], ["O", 0.198, 0.9371, 0.6069], ["O", 0.3661, 0.4198, 0.8913], ["O", 0.8683, 0.7181, 0.8675], ["Mg", 0.4541, 0.6462, 0.775], ["Ta", 0.6465, 0.4725, 0.7106], ["Ta", 0.7864, 0.8828, 0.3861], ["O", 0.7297, 0.8012, 0.0343], ["O", 0.8977, 0.1329, 0.1591], ["O", 0.7424, 0.1833, 0.5934], ["O", 0.5015, 0.955, 0.968], ["O", 0.8597, 0.3659, 0.234], ["O", 0.6579, 0.4933, 0.5458], ["O", 0.1143, 0.9651, 0.9812], ["O", 0.4081, 0.9528, 0.5359], ["O", 0.1988, 0.6266, 0.1254], ["O", 0.4253, 0.2558, 0.6941], ["Ta", 0.8519, 0.8028, 0.1418], ["Mg", 0.1023, 0.7881, 0.9478], ["Mg", 0.2633, 0.0005, 0.4613], ["Ta", 0.2249, 0.7265, 0.4246], ["O", 0.6967, 0.0048, 0.8657], ["O", 0.9076, 0.938, 0.7807], ["O", 0.3335, 0.0489, 0.0826], ["O", 0.9027, 0.9001, 0.26], ["O", 0.4417, 0.4222, 0.3721], ["O", 0.3706, 0.9508, 0.7976], ["Ta", 0.1455, 0.6453, 0.7194], ["Mg", 0.6306, 0.6754, 0.9553], ["O", 0.5478, 0.6677, 0.3951], ["O", 0.2913, 0.6005, 0.3376], ["Mg", 0.5887, 0.7003, 0.2262], ["O", 0.6269, 0.9237, 0.415], ["Ta", 0.0528, 0.6288, 0.1902], ["Ta", 0.5541, 0.9283, 0.8126], ["O", 0.3539, 0.7423, 0.52], ["O", 0.0011, 0.1876, 0.943], ["O", 0.6068, 0.5735, 0.8251], ["O", 0.2564, 0.1268, 0.3601]]}, "run_times": ["r²SCAN and HSE06 on the channel in our DFT code, 2 runs (3 to 12 atoms): 24 to 45 s each on 16 vCPUs (AMD EPYC, Intel Xeon).", "melt, quench and vibrations of the glass with PET-MAD, 6 runs (104 atoms): 2,149 to 2,491 s each on 4 vCPUs (AMD EPYC).", "r²SCAN relaxation of the glass in our DFT code, 6 runs (104 atoms): 191 to 600 s each on 16 vCPUs (AMD EPYC, Intel Xeon).", "levels of the glass in our DFT code, once with HSE06 and twice with dielectric-dependent PBE0, 6 runs (104 atoms): 211 to 455 s each on 16 vCPUs (AMD EPYC, Intel Xeon).", "melt and quench of the film with PET-MAD, 16 runs (134 atoms): 938 to 2,247 s each on 4 vCPUs (AMD EPYC, Intel Xeon).", "relaxation of the sheet on the film with PET-MAD and D3, 16 runs (170 atoms): 313 to 1,190 s each on 4 vCPUs (AMD EPYC, Intel Xeon).", "r²SCAN+rVV10 relaxation of the stack in our DFT code, 16 runs (170 atoms): 83 to 154 s each on 16 vCPUs (AMD EPYC)."]}